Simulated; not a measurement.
{"material": "amorphous SiO₂/largely crystalline HfO₂ with an oxide layer of 75% Sn and 25% Ga", "family": "dipole layers between amorphous silica and largely crystalline hafnia", "design": {"dopant": "Sn", "codopant": "Ga", "share": 25}, "added_cations_1e14_per_cm2": {"Ga": 1.81, "Sn": 5.44}, "method": "Learned potentials made this structure. NEP89 quenched the two films, and PET-MAD relaxed them, and then, with every mass set to 25 u, melted the middle of the stack at 5000 K, held it at 3200 K for 4.5 ps, cooled it to 1400 K in 9 ps and then to 100 K, and relaxed it. r²SCAN at 500 eV (PAW, Γ point, dipole correction) then relaxed it for up to 12 steps, towards 0.12 eV/Å. Atoms tagged 0 stayed where the potentials put them, and those tagged 2 moved as one body. The undoped stacks' and crystalline oxides' values were calculated beforehand in the DFT code, with the same PAW files. A threshold shift is the vacuum step of a blank, which is the same stack with a layer of HfO₂, less this stack's.", "check_against_measurements": "This method missed its check: for six elements, differences between mean shifts were 0.32 V off, where 0.25 was allowed and predicting no change gives 0.44. That supports a large change's direction, and not its size. The other quantities are unchecked. No measured shift was compared for Ga. No measured shift was compared for Sn.", "limits": "There is no silicon channel, gate metal or fixed charge, and the layer was put at the interface by hand. The potentials have no explicit long-range electrostatics. PET-MAD's energies favour large dipoles more than r²SCAN's do, so it probably exaggerates differences between layers. The slab's free faces can set its gap. The melt's height is fixed by an assumed volume for each oxide, which the added thickness mostly repeats.", "note": "This is one small glass. Its step scatters from glass to glass by 0.6 to 1.2 V, depending on the layer, so only the mean of many is a prediction. A state's shares are as the DFT code divides it among the atoms, and another division would give other shares.", "zero_of_the_shifts": "The blank only adds HfO₂ to HfO₂, which should shift nothing, yet its vacuum step lies 0.26 ± 0.05 V from that of the stack with no layer, for an unknown cause. So the zero of these shifts is unsure by about that much, and those from the blank were mostly more negative than the measured ones.", "threshold_shift_of_all_cells_V": {"mean": 0.114, "standard_error": 0.069, "cells": 120, "mean_from_the_stack_with_no_layer": 0.375}, "r2SCAN": {"vacuum_step_hafnia_less_silica_eV": -2.187, "slab_gap_eV": 3.6, "highest_filled_state_shares": {"O": 0.95, "Si": 0.0, "Hf": 0.04, "Sn": 0.0, "Ga": 0.0}, "lowest_empty_state_shares": {"O": 0.59, "Si": 0.04, "Hf": 0.05, "Sn": 0.31, "Ga": 0.02}, "threshold_shift_V": 0.759, "largest_force_left_eV_per_angstrom": 0.114, "dopants": {"Ga": {"effective_coordination_number": 4.18, "oxygen_bond_angstrom": 1.864, "share_of_its_oxygens_on_Si": 0.5, "share_of_its_oxygens_on_Hf": 0.38}, "Sn": {"effective_coordination_number": 4.9, "oxygen_bond_angstrom": 2.021, "share_of_its_oxygens_on_Si": 0.44, "share_of_its_oxygens_on_Hf": 0.48}}, "Si_O_Si_bridges": 40, "oxygens_on_one_Si": 16, "O_O_bonds": 0}, "structure_from_the_learned_potentials": {"cell_angstrom": [10.5, 10.5, 29.0], "elements": "O Si Si Si O O O Si O O O Si Si O Si O Si Si Si O Si O O Si O O O Si Si O O O O O Si O O Si O O Si O O O O Si O O Si O O O O Si O Si O O O Si Si O O Si O O O O O O O O O O O O O O O Hf O O O Hf O O O Hf O O Hf O Hf O O O O Hf O O O Hf O O Hf O O Hf Hf Hf O O O Hf O Hf O O O O O Hf Hf Hf Hf O O O Hf Hf O O Hf O O O Hf Hf Hf O Hf O O O Sn O Ga Sn O O O O O O Sn O Sn O O O Ga O O Sn O Sn O", "tags": "00111100000110111001000110100110001110100111110011010100111110001101111012212111111212121221211121122221122121122121221212122111122212221121222111111111111111111111111", "positions_angstrom": [[3.377, 3.662, 5.917], [4.443, 4.417, 6.901], [7.178, 6.608, 9.072], [1.981, 1.923, 10.846], [1.524, 6.845, 11.847], [2.516, 9.34, 13.287], [4.053, 10.207, 8.366], [3.452, 9.07, 7.363], [10.32, 10.194, 5.731], [0.429, 7.787, 7.014], [9.6, 4.135, 7.228], [3.804, 8.854, 12.446], [4.232, 10.373, 10.018], [0.727, 4.237, 5.273], [0.146, 2.089, 13.198], [3.312, 1.101, 10.511], [2.948, 6.168, 11.955], [1.226, 7.245, 8.362], [0.24, 4.218, 8.347], [0.093, 8.793, 15.004], [5.361, 7.169, 6.845], [0.87, 9.965, 8.185], [9.397, 2.346, 5.24], [9.509, 8.601, 10.058], [9.269, 10.134, 9.528], [4.699, 8.564, 6.459], [5.048, 3.593, 10.739], [9.644, 3.925, 5.642], [10.428, 0.563, 8.861], [1.588, 1.944, 12.435], [5.73, 0.154, 10.679], [4.219, 6.012, 6.778], [7.773, 5.666, 7.873], [6.551, 6.678, 5.853], [10.464, 7.774, 16.343], [6.041, 4.895, 12.755], [10.035, 3.748, 9.709], [0.819, 9.331, 6.685], [5.145, 9.573, 12.989], [2.749, 7.837, 8.2], [1.814, 3.294, 6.12], [8.26, 7.688, 9.579], [9.36, 5.4, 11.578], [4.031, 7.246, 12.573], [10.388, 0.521, 13.765], [9.025, 3.527, 15.175], [6.019, 4.172, 6.508], [0.948, 5.666, 8.458], [6.107, 0.202, 12.301], [5.68, 1.651, 12.914], [9.992, 1.498, 7.607], [9.686, 8.64, 11.668], [1.41, 1.772, 5.71], [3.747, 4.149, 9.98], [2.364, 9.515, 6.235], [7.235, 5.285, 6.363], [10.442, 8.722, 17.697], [2.354, 3.424, 10.386], [0.384, 7.88, 9.588], [9.193, 3.885, 11.1], [6.317, 4.477, 11.235], [4.112, 3.984, 8.426], [5.928, 7.349, 8.373], [10.37, 1.303, 6.026], [6.565, 5.795, 10.311], [0.734, 1.329, 10.014], [1.483, 3.366, 7.718], [2.308, 1.613, 15.126], [3.646, 9.093, 10.836], [9.664, 2.673, 12.076], [3.491, 5.665, 10.518], [8.346, 4.826, 5.247], [1.332, 6.9, 16.433], [3.419, 5.167, 21.943], [10.417, 10.416, 21.94], [8.948, 3.665, 19.488], [6.917, 7.694, 21.752], [3.674, 3.857, 18.157], [6.593, 9.473, 18.704], [3.355, 7.802, 19.69], [5.174, 6.977, 20.159], [1.717, 1.189, 20.082], [3.492, 6.664, 18.008], [10.418, 3.693, 23.328], [10.465, 5.917, 18.417], [8.666, 2.399, 23.7], [10.403, 0.895, 18.131], [1.668, 1.029, 22.222], [3.77, 9.577, 18.867], [5.167, 7.651, 23.708], [3.419, 3.691, 23.325], [6.837, 6.717, 17.92], [5.17, 1.028, 22.222], [1.811, 6.398, 20.074], [9.16, 3.991, 16.71], [7.624, 10.424, 12.806], [3.416, 2.44, 21.739], [8.539, 10.308, 18.069], [5.149, 1.642, 19.92], [1.672, 4.839, 23.759], [3.418, 10.413, 21.936], [8.668, 6.285, 22.24], [1.667, 2.399, 23.693], [6.725, 4.123, 18.498], [8.428, 5.166, 18.163], [8.668, 10.096, 23.756], [10.419, 5.169, 21.947], [7.013, 7.767, 19.642], [10.417, 8.948, 23.335], [1.692, 10.268, 18.297], [8.326, 9.922, 16.111], [5.168, 2.398, 23.694], [10.41, 2.444, 21.741], [5.181, 0.052, 17.705], [5.168, 4.838, 23.758], [10.397, 7.59, 19.581], [10.409, 7.695, 21.753], [8.665, 7.652, 23.714], [6.262, 6.381, 15.199], [6.917, 2.442, 21.74], [8.568, 6.411, 20.052], [8.667, 1.032, 22.225], [7.056, 2.513, 19.505], [5.17, 6.28, 22.236], [6.919, 3.691, 23.328], [8.649, 1.168, 20.08], [8.818, 8.897, 19.579], [3.18, 1.335, 17.888], [3.397, 2.721, 16.3], [3.418, 8.947, 23.331], [6.92, 5.167, 21.944], [1.669, 10.094, 23.753], [10.388, 2.327, 19.624], [5.167, 10.094, 23.754], [1.665, 7.652, 23.706], [8.67, 4.84, 23.76], [5.136, 7.08, 16.742], [3.287, 2.512, 19.565], [6.918, 8.946, 23.334], [8.035, 2.203, 15.036], [1.668, 6.281, 22.236], [6.919, 10.414, 21.94], [3.416, 7.692, 21.751], [0.194, 6.012, 14.169], [1.971, 5.745, 14.883], [9.067, 6.913, 16.372], [8.07, 6.374, 14.897], [1.922, 5.267, 18.153], [5.143, 8.981, 16.515], [4.807, 3.756, 15.071], [1.433, 3.624, 19.293], [1.499, 8.875, 19.73], [2.194, 9.692, 16.514], [8.289, 4.675, 14.334], [1.643, 10.283, 14.744], [7.069, 1.255, 17.941], [10.153, 6.908, 12.511], [3.828, 6.376, 15.28], [5.077, 1.409, 16.103], [10.451, 3.038, 14.504], [4.961, 5.427, 14.091], [2.009, 4.311, 16.282], [8.51, 7.673, 13.674], [6.135, 2.326, 14.675], [3.007, 5.055, 13.192], [8.794, 9.64, 14.193], [7.618, 3.553, 10.961]]}, "structure_after_r2SCAN": {"cell_angstrom": [10.5, 10.5, 29.0], "elements": "O Si Si Si O O O Si O O O Si Si O Si O Si Si Si O Si O O Si O O O Si Si O O O O O Si O O Si O O Si O O O O Si O O Si O O O O Si O Si O O O Si Si O O Si O O O O O O O O O O O O O O O Hf O O O Hf O O O Hf O O Hf O Hf O O O O Hf O O O Hf O O Hf O O Hf Hf Hf O O O Hf O Hf O O O O O Hf Hf Hf Hf O O O Hf Hf O O Hf O O O Hf Hf Hf O Hf O O O Sn O Ga Sn O O O O O O Sn O Sn O O O Ga O O Sn O Sn O", "tags": "00111100000110111001000110100110001110100111110011010100111110001101111012212111111212121221211121122221122121122121221212122111122212221121222111111111111111111111111", "positions_angstrom": [[3.377, 3.662, 5.917], [4.443, 4.417, 6.901], [7.181, 6.605, 9.071], [2.036, 1.862, 10.824], [1.579, 6.774, 11.804], [2.56, 9.249, 13.143], [4.053, 10.207, 8.366], [3.452, 9.07, 7.363], [10.32, 10.194, 5.731], [0.429, 7.787, 7.014], [9.6, 4.135, 7.228], [3.88, 8.766, 12.364], [4.285, 10.326, 9.994], [0.727, 4.237, 5.273], [0.179, 1.95, 13.129], [3.367, 1.026, 10.551], [3.006, 6.099, 11.9], [1.226, 7.245, 8.362], [0.24, 4.218, 8.347], [0.179, 8.584, 14.844], [5.361, 7.169, 6.845], [0.87, 9.965, 8.185], [9.397, 2.346, 5.24], [9.516, 8.594, 10.092], [9.29, 10.132, 9.576], [4.699, 8.564, 6.459], [5.07, 3.529, 10.721], [9.644, 3.925, 5.642], [10.428, 0.563, 8.861], [1.63, 1.865, 12.404], [5.798, 0.09, 10.61], [4.219, 6.012, 6.778], [7.773, 5.666, 7.873], [6.551, 6.678, 5.853], [10.548, 7.567, 16.189], [6.163, 4.798, 12.694], [10.083, 3.69, 9.704], [0.819, 9.331, 6.685], [5.2, 9.505, 12.924], [2.749, 7.837, 8.2], [1.814, 3.294, 6.12], [8.253, 7.68, 9.634], [9.329, 5.298, 11.562], [4.09, 7.162, 12.523], [10.439, 0.374, 13.673], [9.125, 3.289, 15.154], [6.019, 4.172, 6.508], [0.948, 5.666, 8.458], [6.182, 0.105, 12.222], [5.817, 1.569, 12.838], [9.992, 1.498, 7.607], [9.762, 8.586, 11.71], [1.41, 1.772, 5.71], [3.774, 4.103, 9.973], [2.364, 9.515, 6.235], [7.235, 5.285, 6.363], [10.544, 8.504, 17.551], [2.396, 3.367, 10.385], [0.378, 7.868, 9.596], [9.209, 3.782, 11.068], [6.369, 4.389, 11.164], [4.112, 3.984, 8.426], [5.928, 7.349, 8.373], [10.37, 1.303, 6.026], [6.58, 5.728, 10.27], [0.78, 1.3, 9.995], [1.483, 3.366, 7.718], [2.389, 1.419, 15.046], [3.745, 8.999, 10.758], [9.67, 2.566, 12.048], [3.533, 5.631, 10.455], [8.346, 4.826, 5.247], [1.42, 6.71, 16.295], [3.546, 4.922, 21.798], [10.544, 10.171, 21.795], [9.041, 3.428, 19.406], [7.044, 7.449, 21.607], [3.779, 3.647, 18.063], [6.705, 9.241, 18.566], [3.482, 7.576, 19.553], [5.293, 6.735, 20.018], [1.828, 0.949, 19.944], [3.594, 6.443, 17.875], [10.546, 3.448, 23.183], [10.594, 5.682, 18.296], [8.794, 2.154, 23.555], [10.527, 0.666, 17.979], [1.795, 0.785, 22.077], [3.882, 9.348, 18.722], [5.294, 7.407, 23.563], [3.546, 3.446, 23.18], [6.936, 6.484, 17.795], [5.297, 0.784, 22.077], [1.948, 6.15, 19.941], [9.327, 3.728, 16.684], [7.692, 10.268, 12.697], [3.544, 2.195, 21.594], [8.668, 10.062, 17.914], [5.272, 1.39, 19.774], [1.799, 4.594, 23.614], [3.545, 10.168, 21.792], [8.795, 6.04, 22.094], [1.794, 2.154, 23.548], [6.834, 3.861, 18.338], [8.52, 4.929, 18.073], [8.795, 9.851, 23.611], [10.546, 4.924, 21.802], [7.125, 7.54, 19.497], [10.544, 8.704, 23.19], [1.819, 10.037, 18.158], [8.429, 9.686, 15.96], [5.295, 2.153, 23.549], [10.538, 2.199, 21.596], [5.306, -0.161, 17.565], [5.296, 4.593, 23.613], [10.517, 7.362, 19.429], [10.536, 7.451, 21.608], [8.792, 7.408, 23.569], [6.335, 6.21, 15.081], [7.044, 2.197, 21.595], [8.681, 6.174, 19.91], [8.794, 0.787, 22.08], [7.18, 2.258, 19.361], [5.297, 6.036, 22.091], [7.046, 3.446, 23.182], [8.779, 0.912, 19.939], [8.936, 8.648, 19.427], [3.302, 1.114, 17.751], [3.508, 2.517, 16.183], [3.545, 8.702, 23.186], [7.047, 4.922, 21.799], [1.796, 9.849, 23.608], [10.495, 2.09, 19.474], [5.294, 9.849, 23.609], [1.792, 7.408, 23.561], [8.797, 4.595, 23.615], [5.233, 6.89, 16.613], [3.407, 2.26, 19.43], [7.045, 8.702, 23.189], [8.165, 1.948, 15.001], [1.795, 6.037, 22.091], [7.046, 10.169, 21.795], [3.543, 7.447, 21.606], [0.256, 5.783, 14.057], [2.039, 5.54, 14.776], [9.162, 6.694, 16.252], [8.138, 6.158, 14.794], [2.039, 5.036, 18.042], [5.26, 8.79, 16.367], [4.904, 3.585, 14.973], [1.539, 3.373, 19.144], [1.622, 8.624, 19.578], [2.286, 9.485, 16.363], [8.294, 4.411, 14.363], [1.694, 10.118, 14.627], [7.208, 1.02, 17.798], [10.215, 6.776, 12.447], [3.894, 6.194, 15.178], [5.204, 1.235, 15.989], [10.548, 2.872, 14.455], [5.026, 5.255, 13.998], [2.119, 4.108, 16.17], [8.553, 7.466, 13.578], [6.285, 2.199, 14.603], [3.08, 4.928, 13.076], [8.881, 9.442, 14.028], [7.646, 3.444, 10.856]]}, "run_times": ["melt and quench of 2 cells with the learned potential PET-MAD, 64 runs (167 atoms): 2,105 to 6,058 s each on 4 vCPUs (AMD EPYC, Intel Xeon).", "r²SCAN relaxation, 128 runs (167 atoms): 113 to 1,350 s each on 16 vCPUs (AMD EPYC, Intel Xeon).", "HSE06 single point, 4 runs (167 atoms): 551 to 1,048 s each on 16 vCPUs (Intel Xeon)."]}